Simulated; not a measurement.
{"material": "amorphous B₀.₈Mg₀.₂O₁.₄ on InAs", "family": "amorphous insulators on silicon, germanium and other cubic channels", "design": {"channel": "InAs", "host": "B", "guest": "Mg", "share": 0.2, "nitrogen": 0}, "what": "one cell of amorphous B₀.₈Mg₀.₂O₁.₄", "formula": "Mg11B44O77", "method": "Quenched from the melt with the learned potential PET-MAD, which also gave the vibrations, and relaxed with its cell in r²SCAN (our DFT code). The gap with vibrations is from one snapshot, so its difference from the gap at rest is noisy. A gap is at Γ. It passes over one filled level for every 20 anions, and up to as many empty ones that are spread over fewer than ten atoms. The optical permittivity is from r²SCAN in VASP.", "check_against_measurements": {"summary": "This method failed its check, against internal photoemission from one group on 12 channels and photoemission from seven groups on silicon. Between channels, a change in the insulator's conduction edge over the channel's valence edge was 0.68 eV off (root mean square), where 0.5 was allowed and predicting no change gives 0.70. A change of insulator was 0.69 eV off for electrons, against 0.64, and 0.87 for holes, against 0.92. Without silica, both were about twice as far off as predicting no change. Against internal photoemission, the conduction edges of insulators other than silica lay 0.5 eV too low on silicon, on average, and 0.5 eV too high on germanium. Barriers for holes were 0.7 eV too high on average, and Al₂O₃'s and HfO₂'s on silicon 0.9 to 2.3 eV too high. Nine of the alloy channels weren't compared, SiGe among them. The channel's gap, which the barrier for electrons subtracts, is unchecked, as are the density, the permittivity and the bonds.", "properties": {}}, "caveats": ["By our own rule, a cell is partly crystallised if its cations' strongest Bragg peak is over half a perfect crystal's. Glassy ones have 0.15 to 0.4 of it, and some lie between.", "The hybrid's gaps of these glasses can miss those of real films by about 2 eV either way. Silica's is 9.9 eV against a measured 8.9 (Afanas'ev and Stesmans, 2000)."], "quench_ps": 14.4, "partly_crystallised": false, "density_g_cm3": 1.984, "optical_permittivity_zz": 2.206, "gap_ev": {"r2scan": 5.492, "hse06": 6.581, "dielectric_dependent_pbe0": 9.38, "dielectric_dependent_pbe0_with_vibrations": 9.061}, "cations": {"B": {"anions_around": 3.114, "median_bond_angstrom": 1.378}, "Mg": {"anions_around": 5.182, "median_bond_angstrom": 2.05}}, "largest_force_left_ev_angstrom": 0.015, "structure_from_learned_potential": {"lattice_angstrom": [[12.074, 0.0, 0.0], [0.0, 12.074, 0.0], [0.0, 0.0, 12.074]], "sites_fractional": [["O", 0.0418, 0.6113, 0.2896], ["O", 0.1536, 0.7937, 0.6119], ["O", 0.7871, 0.8784, 0.381], ["B", 0.8565, 0.3264, 0.3261], ["B", 0.1665, 0.6566, 0.0092], ["Mg", 0.8305, 0.4172, 0.5661], ["O", 0.7668, 0.807, 0.5661], ["O", 0.0901, 0.0745, 0.4058], ["B", 0.4448, 0.8995, 0.7019], ["O", 0.5918, 0.5978, 0.9874], ["B", 0.4472, 0.1399, 0.4026], ["Mg", 0.3713, 0.7875, 0.9278], ["O", 0.3068, 0.9582, 0.9634], ["B", 0.0566, 0.1222, 0.668], ["Mg", 0.8915, 0.701, 0.5625], ["O", 0.3209, 0.4546, 0.8374], ["B", 0.6472, 0.5429, 0.6686], ["Mg", 0.6442, 0.7929, 0.6747], ["O", 0.9744, 0.8111, 0.6924], ["B", 0.14, 0.6233, 0.2122], ["B", 0.604, 0.7086, 0.989], ["B", 0.2756, 0.5294, 0.5161], ["O", 0.4478, 0.2477, 0.3655], ["Mg", 0.4428, 0.9485, 0.4993], ["O", 0.0449, 0.0385, 0.5966], ["O", 0.5266, 0.9731, 0.1878], ["B", 0.2504, 0.1343, 0.0904], ["O", 0.4844, 0.8657, 0.3617], ["O", 0.8888, 0.2248, 0.3625], ["O", 0.8809, 0.9866, 0.0776], ["O", 0.6762, 0.9703, 0.5113], ["O", 0.2135, 0.5503, 0.9645], ["O", 0.5024, 0.8474, 0.6197], ["O", 0.7296, 0.4652, 0.688], ["O", 0.8126, 0.4032, 0.3966], ["Mg", 0.3017, 0.4484, 0.0917], ["O", 0.2566, 0.7235, 0.0516], ["B", 0.9894, 0.2975, 0.6099], ["Mg", 0.0732, 0.4744, 0.9982], ["B", 0.9307, 0.2565, 0.1639], ["O", 0.0902, 0.6156, 0.1], ["O", 0.8835, 0.3499, 0.2174], ["B", 0.8152, 0.5265, 0.3865], ["B", 0.1417, 0.2768, 0.1414], ["O", 0.3298, 0.1477, 0.012], ["O", 0.3623, 0.0683, 0.3948], ["O", 0.9017, 0.0605, 0.4688], ["O", 0.62, 0.0174, 0.019], ["O", 0.8877, 0.851, 0.2172], ["B", 0.896, 0.0917, 0.0416], ["O", 0.726, 0.1433, 0.4245], ["B", 0.9673, 0.0605, 0.8437], ["O", 0.5586, 0.5414, 0.6027], ["O", 0.2066, 0.4462, 0.5917], ["B", 0.2134, 0.9471, 0.0476], ["B", 0.512, 0.5186, 0.967], ["O", 0.8599, 0.782, 0.8479], ["O", 0.7157, 0.7462, 0.9766], ["B", 0.3356, 0.064, 0.9311], ["O", 0.6893, 0.6358, 0.7231], ["O", 0.6843, 0.8595, 0.8164], ["B", 0.8405, 0.1419, 0.4234], ["O", 0.3067, 0.1684, 0.6582], ["O", 0.8858, 0.268, 0.6007], ["B", 0.6514, 0.0695, 0.4628], ["O", 0.9399, 0.113, 0.9402], ["O", 0.0848, 0.5611, 0.6994], ["O", 0.539, 0.0914, 0.4584], ["B", 0.9154, 0.856, 0.7844], ["B", 0.8261, 0.9272, 0.1565], ["O", 0.0823, 0.2309, 0.6263], ["O", 0.9395, 0.7572, 0.386], ["B", 0.2352, 0.7824, 0.1493], ["B", 0.8694, 0.8261, 0.3255], ["O", 0.4376, 0.4104, 0.6882], ["O", 0.8894, 0.5915, 0.7085], ["O", 0.1595, 0.3611, 0.0725], ["B", 0.0898, 0.8222, 0.6994], ["O", 0.8091, 0.5745, 0.2898], ["Mg", 0.9144, 0.5545, 0.1774], ["O", 0.1314, 0.8606, 0.7971], ["B", 0.7819, 0.5586, 0.7584], ["B", 0.295, 0.559, 0.8786], ["B", 0.7509, 0.798, 0.8828], ["O", 0.0689, 0.6658, 0.4851], ["O", 0.3442, 0.4014, 0.2906], ["O", 0.0417, 0.117, 0.7792], ["O", 0.4489, 0.8764, 0.8094], ["Mg", 0.219, 0.1303, 0.3423], ["O", 0.8312, 0.5668, 0.4905], ["O", 0.5217, 0.7837, 0.9969], ["O", 0.9089, 0.4903, 0.0298], ["B", 0.9856, 0.5542, 0.7549], ["B", 0.2659, 0.4841, 0.3112], ["O", 0.3402, 0.6526, 0.8493], ["B", 0.0174, 0.0595, 0.4836], ["B", 0.5059, 0.9159, 0.2746], ["O", 0.2296, 0.5186, 0.4084], ["O", 0.1758, 0.0533, 0.0878], ["O", 0.2553, 0.8913, 0.1474], ["B", 0.4597, 0.4826, 0.604], ["O", 0.3892, 0.498, 0.5193], ["B", 0.7486, 0.8841, 0.4876], ["O", 0.9834, 0.5014, 0.8557], ["O", 0.4413, 0.4836, 0.0417], ["O", 0.3703, 0.0929, 0.8291], ["O", 0.8685, 0.1828, 0.1078], ["O", 0.3852, 0.9911, 0.6576], ["O", 0.1236, 0.8916, 0.9916], ["O", 0.0418, 0.2409, 0.1768], ["O", 0.19, 0.7272, 0.2362], ["B", 0.1053, 0.4735, 0.6291], ["B", 0.1626, 0.6985, 0.5495], ["B", 0.4271, 0.4449, 0.7976], ["O", 0.2554, 0.6401, 0.5566], ["B", 0.6264, 0.9798, 0.1192], ["O", 0.2343, 0.2127, 0.1777], ["O", 0.2212, 0.5295, 0.2166], ["O", 0.9173, 0.9649, 0.8097], ["O", 0.5173, 0.4745, 0.857], ["O", 0.1071, 0.7095, 0.92], ["O", 0.7896, 0.5336, 0.8715], ["O", 0.0113, 0.4126, 0.6021], ["O", 0.7162, 0.9382, 0.1772], ["B", 0.3502, 0.3093, 0.3603], ["B", 0.1195, 0.8211, 0.9057], ["O", 0.2594, 0.2745, 0.4166], ["Mg", 0.5669, 0.9169, 0.9107], ["B", 0.0233, 0.6784, 0.3796], ["B", 0.3498, 0.0875, 0.7155], ["B", 0.884, 0.5096, 0.9237], ["Mg", 0.2422, 0.2829, 0.5788]]}, "structure_after_r2scan": {"lattice_angstrom": [[11.825, 0.03, -0.668], [0.03, 12.112, -0.128], [-0.668, -0.128, 11.579]], "sites_fractional": [["O", 0.0994, 0.6879, 0.3159], ["O", 0.1765, 0.7679, 0.6728], ["O", 0.7667, 0.8591, 0.3689], ["B", 0.8692, 0.3084, 0.3012], ["B", 0.1928, 0.6839, 0.024], ["Mg", 0.8003, 0.3987, 0.5445], ["O", 0.7608, 0.7945, 0.5622], ["O", 0.0912, 0.0425, 0.3804], ["B", 0.4238, 0.8841, 0.6605], ["O", 0.6159, 0.6272, 0.0628], ["B", 0.4413, 0.1387, 0.3918], ["Mg", 0.3724, 0.7617, 0.892], ["O", 0.3586, 0.9838, 0.9601], ["B", 0.0485, 0.1056, 0.6519], ["Mg", 0.8862, 0.6855, 0.555], ["O", 0.3344, 0.4368, 0.918], ["B", 0.6131, 0.5272, 0.6515], ["Mg", 0.6297, 0.7854, 0.6534], ["O", 0.9825, 0.7961, 0.7074], ["B", 0.1829, 0.678, 0.2357], ["B", 0.6113, 0.7261, 0.0037], ["B", 0.2365, 0.4937, 0.5456], ["O", 0.4364, 0.25, 0.3701], ["Mg", 0.4412, 0.9401, 0.4534], ["O", 0.0623, 0.0175, 0.5826], ["O", 0.5269, 0.0124, 0.1647], ["B", 0.2938, 0.1765, 0.0607], ["O", 0.4963, 0.8815, 0.315], ["O", 0.8891, 0.2078, 0.3498], ["O", 0.8837, 0.9458, 0.0643], ["O", 0.6802, 0.9656, 0.5078], ["O", 0.2099, 0.5668, 0.9859], ["O", 0.4827, 0.8325, 0.58], ["O", 0.7074, 0.4588, 0.6679], ["O", 0.8201, 0.3912, 0.3607], ["Mg", 0.3102, 0.4597, 0.1191], ["O", 0.3043, 0.7366, 0.0577], ["B", 0.9526, 0.2736, 0.6084], ["Mg", 0.0515, 0.535, 0.0557], ["B", 0.965, 0.224, 0.1589], ["O", 0.1226, 0.676, 0.1173], ["O", 0.9143, 0.3187, 0.1979], ["B", 0.8192, 0.5137, 0.3635], ["B", 0.1517, 0.3035, 0.1316], ["O", 0.3406, 0.1788, 0.9585], ["O", 0.3563, 0.0666, 0.3658], ["O", 0.9047, 0.0399, 0.4461], ["O", 0.6156, 0.0284, 0.9912], ["O", 0.8553, 0.809, 0.2029], ["B", 0.9162, 0.0502, 0.0406], ["O", 0.7214, 0.1229, 0.3939], ["B", 0.9656, 0.0435, 0.8302], ["O", 0.5073, 0.5043, 0.6046], ["O", 0.1391, 0.4233, 0.577], ["B", 0.2913, 0.9765, 0.0566], ["B", 0.5295, 0.5405, 0.0462], ["O", 0.8505, 0.7817, 0.8447], ["O", 0.7243, 0.7573, 0.9854], ["B", 0.3713, 0.082, 0.9063], ["O", 0.656, 0.6275, 0.6968], ["O", 0.6642, 0.8541, 0.8086], ["B", 0.8386, 0.1247, 0.4026], ["O", 0.2946, 0.1629, 0.6497], ["O", 0.8481, 0.2434, 0.5759], ["B", 0.6505, 0.0604, 0.4481], ["O", 0.9665, 0.0749, 0.9441], ["O", 0.0604, 0.5467, 0.7108], ["O", 0.5388, 0.0908, 0.4527], ["B", 0.9078, 0.848, 0.7783], ["B", 0.8137, 0.9048, 0.1398], ["O", 0.0532, 0.2126, 0.6044], ["O", 0.9327, 0.7548, 0.3975], ["B", 0.3087, 0.7996, 0.158], ["B", 0.8511, 0.8062, 0.3224], ["O", 0.4493, 0.4054, 0.7621], ["O", 0.8659, 0.5933, 0.7041], ["O", 0.1261, 0.4081, 0.1203], ["B", 0.0976, 0.8222, 0.7279], ["O", 0.8063, 0.5752, 0.2725], ["Mg", 0.785, 0.6441, 0.1299], ["O", 0.1302, 0.9002, 0.8152], ["B", 0.7587, 0.5587, 0.7417], ["B", 0.2901, 0.5444, 0.9079], ["B", 0.744, 0.8038, 0.8794], ["O", 0.0669, 0.6736, 0.5184], ["O", 0.335, 0.4098, 0.3055], ["O", 0.026, 0.1082, 0.7646], ["O", 0.4193, 0.8513, 0.7689], ["Mg", 0.2024, 0.113, 0.3034], ["O", 0.8299, 0.5455, 0.4782], ["O", 0.5225, 0.7887, 0.9741], ["O", 0.8837, 0.5556, 0.0455], ["B", 0.9649, 0.5594, 0.7665], ["B", 0.2662, 0.4996, 0.3308], ["O", 0.3351, 0.6165, 0.8449], ["B", 0.0242, 0.0348, 0.4617], ["B", 0.4716, 0.9337, 0.2191], ["O", 0.2144, 0.5098, 0.4255], ["O", 0.2716, 0.0821, 0.1151], ["O", 0.3593, 0.9054, 0.1502], ["B", 0.4274, 0.4421, 0.6521], ["O", 0.3311, 0.4155, 0.5808], ["B", 0.7405, 0.8728, 0.4807], ["O", 0.968, 0.5319, 0.8796], ["O", 0.4599, 0.521, 0.1215], ["O", 0.4164, 0.0758, 0.8028], ["O", 0.9026, 0.1352, 0.1183], ["O", 0.378, 0.9864, 0.6188], ["O", 0.1854, 0.9222, 0.0211], ["O", 0.0836, 0.2176, 0.1613], ["O", 0.2596, 0.7727, 0.2506], ["B", 0.0588, 0.4523, 0.6432], ["B", 0.1659, 0.6761, 0.599], ["B", 0.4402, 0.4428, 0.873], ["O", 0.2459, 0.598, 0.6066], ["B", 0.6193, 0.9998, 0.0999], ["O", 0.2639, 0.2758, 0.1103], ["O", 0.2514, 0.5734, 0.2436], ["O", 0.8981, 0.959, 0.7826], ["O", 0.5329, 0.4851, 0.9386], ["O", 0.1377, 0.7465, 0.9281], ["O", 0.7652, 0.5437, 0.8618], ["O", 0.9651, 0.3859, 0.6453], ["O", 0.7129, 0.9449, 0.1602], ["B", 0.3338, 0.3065, 0.3573], ["B", 0.1508, 0.8583, 0.9262], ["O", 0.2368, 0.262, 0.387], ["Mg", 0.5365, 0.9309, 0.8797], ["B", 0.041, 0.7047, 0.4028], ["B", 0.3576, 0.0801, 0.6879], ["B", 0.8643, 0.5444, 0.9311], ["Mg", 0.2172, 0.2715, 0.5575]]}, "run_times": ["r²SCAN and HSE06 on the channel's crystal in our DFT code (8 atoms): 52 s on 16 vCPUs (AMD EPYC).", "melt, quench and vibrations of the glass with PET-MAD, 6 runs (132 atoms): 3,527 to 3,620 s each on 4 vCPUs (AMD EPYC).", "r²SCAN relaxation of the glass in our DFT code, 6 runs (132 atoms): 134 to 739 s each on 16 vCPUs (AMD EPYC, Intel Xeon).", "levels of the glass in our DFT code, once with HSE06 and twice with dielectric-dependent PBE0, 6 runs (132 atoms): 233 to 580 s each on 16 vCPUs (AMD EPYC, Intel Xeon).", "melt and quench of the insulator on the channel with PET-MAD, 10 runs (292 atoms): 1,295 to 1,854 s each on 16 vCPUs (AMD EPYC, Intel Xeon).", "r²SCAN relaxation of the stack in our DFT code, 10 runs (292 atoms): 366 to 967 s each on 16 vCPUs (AMD EPYC, Intel Xeon)."]}